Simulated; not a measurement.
{"formula": "RbMnPuS3", "space_group": "Cmcm", "property": "band gap", "method": {"name": "HSE06, without phonons or spin–orbit coupling", "program": "dft", "known_error": "We have no test on such magnets, and in our tests on four magnetic dioxides of actinides HSE06 missed the measured gap by 0.3 eV on average."}, "notes": ["The least direct gap is taken within one spin.", "HSE06 can hold up moments and open a false gap in a compound that is really a metal, as many with one d electron or a mixed valence are.", "HSE06 with spin–orbit coupling isn't set up here for magnets.", "Spin–orbit coupling, which is left out, splits a partly filled f shell, and may change this gap markedly.", "Coordinates of k are in the reciprocal axes of the conventional cell.", "The remaining notes are on the crystal's structure and ground state.", "A partly filled 5f shell has several states in r²SCAN, and a calculation can end in one that is up to 0.1 eV per atom above the lowest, with another gap and another ranking of the magnetic orders.", "r²SCAN puts the filled 5f levels of plutonium too high and the empty ones too low, so the real gap may be much wider than r²SCAN's.", "The ground state's two gaps alone don't show whether spin–orbit coupling has inverted the bands.", "r²SCAN+rVV10 can choose the wrong magnetic order, or give one to a crystal that really has none."], "caution": "Some of these results are doubtful; see the notes after them.", "structure": {"cell": {"a": 4.129, "b": 14.333, "c": 10.73}, "sites": [["Rb", "4c", 0, 0.2598, 0.25], ["Mn", "4c", 0, 0.5373, 0.25], ["Pu", "4a", 0, 0, 0], ["S", "4c", 0, 0.9443, 0.25], ["S", "8f", 0, 0.3777, 0.562]], "relaxed_in": "r²SCAN+rVV10", "starting_structure": "a calculated one from the Alexandria database"}, "values": {"band_gap_eV": 1.67, "gap_type": "indirect", "valence_top_at": "Γ", "conduction_bottom_at": "zone-boundary point k = (0.5, 0.5, 0)", "least_direct_gap_eV": 2.32, "least_direct_gap_at": "Γ", "band_gap_with_spin_orbit_eV": null}, "ground_state": {"method": "r²SCAN+rVV10", "program": "dft", "energy_above_hull_meV_per_atom": 24, "band_gap_eV": 0.55, "band_gap_with_spin_orbit_eV": 0.31, "magnetic_order": "ferrimagnetic", "kind_of_order_is_decided_in_this_method": false}, "notes_on_the_results": {"notes": ["Both edges belong to the spin of the negative moments.", "HSE06's state is the lower of two that were found with the d or f orbitals filled differently, by 5 meV per atom.", "The remaining notes are on the crystal's structure and ground state.", "The ground state's moments on plutonium are the spins alone, without the orbital moments that spin–orbit coupling brings. The real moments on plutonium, and their order, may be quite different, or they may vanish.", "A run with spin–orbit coupling can settle in several states, so it was started both afresh and from the saved density of a run without the coupling. The start from the density gives the values with the coupling, since it ended 16 meV per Pu atom below the fresh start, which had a gap of 0.27 eV. These starts can't rule out a still lower state. Each run that read the density was on the DFT code, and its time includes a repeat of the run that saved it."]}, "run_times": {"this_property": ["HSE06 single point with band energies, 2 runs (12 atoms, 24 k-points, bands at 5 k-points, spin-polarised): 3.3 to 5.7 min each on 16 vCPUs (Intel Xeon).", "PBEsol+U single point, 2 runs (12 atoms, 10 k-points, spin-polarised): 10 to 20 s each on 4 vCPUs (Intel Xeon).", "PBEsol+U search for the lowest filling of the orbitals (12 atoms, 10 k-points, spin-polarised, light settings): 90 s on 4 vCPUs (Intel Xeon).", "Together these used 2.5 vCPU-hours."]}}